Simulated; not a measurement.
{"formula": "MnAu2Zn2", "space_group": "C2/m", "property": "relaxed structure and formation energy", "method": {"name": "r²SCAN", "program": "our DFT code", "known_error": "On magnetic metals in our tests, it missed measured formation enthalpies by 0.08 eV per atom and volumes by 2% on average. Its competing phases and elements may have used any of our builds. Put on one zero, their energies agreed within 0.13 meV per atom in nine of ten, but about one magnetic run in fifty ended in another state."}, "notes": ["A learned potential took the relaxation's first steps, and DFT finished it. No distortion of lower symmetry was looked for, except any that an order of spins or orbitals brings, so the crystal may be unstable against one.", "The values with spin–orbit coupling rest on a further run, with no atom moved and the spins started along c. All the others leave it out. In our tests on six compounds, our DFT code and VASP differed by 0.01 eV per atom on average in the coupling's effect on the formation energy.", "The hull is built from a list of measured and predicted phases of these elements, in the same method. Most of those were relaxed by a learned potential and then loosely by DFT, which in a few left the potential's cell as it was.", "In our tests the cohesive energies of 22 transition metals missed by 0.4 eV per atom on average, and a compound carries its elements' errors in proportion.", "The states at the Fermi level are averaged over about 0.1 eV.", "The formation energy is relative to antiferromagnetic δ-Mn (lower in r²SCAN than its usual form), fcc Au and hcp Zn.", "Our list of phases has no other structure of this formula, so none was compared.", "r²SCAN can give a metal moments that are too large, or that the real one lacks, and can choose the wrong order."], "structure": {"cell": {"a": 9.061, "b": 3.875, "c": 6.163, "beta": 133.81}, "sites": [["Mn", "2a", 0, 0, 0], ["Au", "4i", 0.2124, 0, 0.6336], ["Zn", "4i", 0.4132, 0, 0.2169]], "relaxed_in": "r²SCAN", "before_relaxation": {"source": "a calculated one from the Alexandria database", "space_group": "C2/m", "cell": {"a": 8.737, "b": 4.041, "c": 6.027, "beta": 131.31}, "sites": [["Mn", "2a", 0, 0, 0], ["Au", "4i", 0.2141, 0, 0.6362], ["Zn", "4i", 0.4139, 0, 0.2166]]}}, "values": {"formation_energy_eV_per_atom": -0.234, "energy_above_hull_meV_per_atom": 22, "cohesive_energy_eV_per_atom": 2.84, "band_gap_eV": 0.0, "states_at_fermi_level_per_eV_per_atom": 0.22, "unenhanced_sommerfeld_coefficient_mJ_per_K2_per_mol_of_atoms": 0.53, "density_g_per_cm3": 12.33, "volume_Å3_per_atom": 15.61, "magnetic_order": "antiferromagnetic", "kind_of_order_is_decided_in_this_method": true, "net_moment_μB_per_formula_unit": 0.0, "formation_energy_with_spin_orbit_eV_per_atom": -0.25, "band_gap_with_spin_orbit_eV": 0.0, "states_at_fermi_level_with_spin_orbit_per_eV_per_atom": 0.23, "dimensions_of_bonding": 3, "is_polar": false, "nearest_neighbours_Å": {"Zn–Zn": 2.65, "Au–Zn": 2.68, "Mn–Au": 2.74}, "neighbours": {"Mn": "6 Au (4 at 2.74 and 2 at 2.92 Å) and 6 Zn (4 at 2.76 and 2 at 2.98 Å) [cuboctahedron]", "Au": "6 Zn at 2.68 to 2.84 Å, 3 Mn (2 at 2.74 and 1 at 2.92 Å) and 3 Au (2 at 2.91 and 1 at 2.96 Å) [cuboctahedron]", "Zn": "3 Zn (1 at 2.65 and 2 at 2.95 Å), 6 Au at 2.68 to 2.84 Å and 3 Mn (2 at 2.76 and 1 at 2.98 Å) [cuboctahedron]"}, "shortest_distances_of_other_pairs_Å": {"Mn–Mn": 3.88}, "lowest_mixture_of_other_formulas": [{"formula": "MnAu", "space_group": "P4/mmm", "share_of_atoms": 0.4, "formation_energy_eV_per_atom": -0.345, "structure_is_from": "the Materials Project"}, {"formula": "Au2Zn3", "space_group": "Cmcm", "share_of_atoms": 0.333, "formation_energy_eV_per_atom": -0.211, "structure_is_from": "Alexandria"}, {"formula": "AuZn3", "space_group": "Pm-3n", "share_of_atoms": 0.267, "formation_energy_eV_per_atom": -0.18, "structure_is_from": "the Materials Project"}], "energy_above_that_mixture_meV_per_atom": 22}, "run_times": {"relaxation_and_ground_state": ["The learned potential PET-OMat, first guess at the structure, which DFT may not use (5 atoms): 8 s on 4 vCPUs (Intel Xeon).", "Our DFT code, r²SCAN single point, 3 runs (5 atoms, spin-polarised): from 9 s (135 k-points) to 19 s (576 k-points, light settings) on 4 vCPUs (AMD EPYC), summing to 44 s.", "Our DFT code, r²SCAN single point, 8 runs (spin-polarised): from 7 s (10 atoms, 192 k-points, light settings) to 35 s (20 atoms, 144 k-points, light settings) on 16 vCPUs (AMD EPYC), summing to 1.9 min.", "Our DFT code, r²SCAN relaxation, 4 runs (spin-polarised, 6 steps): from 19 s (10 atoms, 288 k-points) to 38 s (5 atoms, 1,215 k-points) on 16 vCPUs (AMD EPYC), summing to 2.0 min.", "Our DFT code, r²SCAN single point with band energies (10 atoms, 648 k-points, bands at 390 k-points, spin-polarised): 60 s on 16 vCPUs (AMD EPYC).", "Our DFT code, r²SCAN single point with density of states (10 atoms, 144 k-points, 1,152-point k-mesh for the density of states, spin-polarised): 24 s on 16 vCPUs (AMD EPYC).", "Our DFT code, r²SCAN+SOC single point with density of states (10 atoms, 144 k-points, 1,152-point k-mesh for the density of states): 74 s on 16 vCPUs (AMD EPYC).", "Together these used 1.8 vCPU-hours."]}}